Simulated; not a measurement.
{"formula": "RbPa2S5", "space_group": "Immm", "property": "relaxed structure and formation energy", "method": {"name": "r²SCAN+rVV10", "program": "dft", "known_error": "On compounds of Pa to Cm in our tests, with or without rVV10, it missed over 50 measured formation enthalpies by 0.07 to 0.08 eV per atom and 147 volumes by 2.2% on average. Its competing phases and elements may have used any of our builds. Put on one zero, their energies agreed within 0.13 meV per atom in nine of ten, but about one magnetic run in fifty ended in another state."}, "notes": ["A learned potential took the relaxation's first steps, and DFT finished it. No distortion of lower symmetry was looked for, except any that an order of spins or orbitals brings, so the crystal may be unstable against one.", "The values with spin–orbit coupling rest on a further run, with no atom moved and the spins started along c. All the others leave it out. With Pa to Cm we haven't tested the coupling's effect on the formation energy against measurement, and it can differ much between functionals and between programs.", "The hull is built from a list of measured and predicted phases of these elements, in the same method. Most of those were relaxed by a learned potential and then loosely by DFT, which in a few left the potential's cell as it was.", "In our tests the cohesive energies of Th to Cm missed by up to 1 eV per atom.", "The states at the Fermi level are averaged over about 0.1 eV.", "A label such as S1 counts that element's sites, in the structure's order.", "The formation energy is relative to bcc Rb, tetragonal Pa and orthorhombic S₈.", "Our list of phases has no other structure of this formula, so none was compared.", "Few compounds of Pa have been made, so a missing competing phase is likelier than usual.", "A partly filled 5f shell has several states in r²SCAN, and a calculation can end in one that is up to 0.1 eV per atom above the lowest, with another gap and another ranking of the magnetic orders.", "The moments on protactinium are the spins alone, without the orbital moment, which opposes the spin and is usually as large or larger. The real moments on protactinium, and their order, may be quite different, or they may vanish.", "Protactinium has no stable isotope, so this crystal is radioactive.", "r²SCAN+rVV10 can give a metal moments that are too large, or that the real one lacks, and can choose the wrong order."], "caution": "Some of these results are doubtful; see the notes after them.", "structure": {"cell": {"a": 4.146, "b": 6.858, "c": 14.215}, "sites": [["Rb", "2a", 0, 0, 0], ["Pa", "4j", 0.5, 0, 0.3149], ["S", "2d", 0.5, 0, 0.5], ["S", "8l", 0, 0.2564, 0.3418]], "relaxed_in": "r²SCAN+rVV10", "before_relaxation": {"source": "a calculated one from the Open Quantum Materials Database", "space_group": "Immm", "cell": {"a": 4.211, "b": 6.853, "c": 14.281}, "sites": [["Rb", "2a", 0, 0, 0], ["Pa", "4j", 0.5, 0, 0.3148], ["S", "2d", 0.5, 0, 0.5], ["S", "8l", 0, 0.2527, 0.3397]]}}, "values": {"formation_energy_eV_per_atom": -1.862, "energy_above_hull_meV_per_atom": 0, "cohesive_energy_eV_per_atom": 5.6, "band_gap_eV": 0.0, "states_at_fermi_level_per_eV_per_atom": 0.28, "unenhanced_sommerfeld_coefficient_mJ_per_K2_per_mol_of_atoms": 0.66, "density_g_per_cm3": 5.82, "volume_Å3_per_atom": 25.26, "magnetic_order": "ferromagnetic", "kind_of_order_is_decided_in_this_method": false, "net_moment_μB_per_formula_unit": 1.0, "formation_energy_with_spin_orbit_eV_per_atom": -1.873, "band_gap_with_spin_orbit_eV": 0.0, "states_at_fermi_level_with_spin_orbit_per_eV_per_atom": 0.68, "dimensions_of_bonding": 3, "is_polar": false, "nearest_neighbours_Å": {"Pa–S": 2.63, "Rb–S": 3.43}, "neighbours": {"Rb": "10 S (2 at 3.43 and 8 at 3.48 Å)", "Pa": "7 S (1 at 2.63, 4 at 2.74 and 2 at 2.78 Å)", "S1": "2 Pa at 2.63 Å (180° apart) and 2 Rb at 3.43 Å", "S2": "3 Pa (2 at 2.74 and 1 at 2.78 Å) and 2 Rb at 3.48 Å"}, "lowest_mixture_of_other_formulas": [{"formula": "RbPaS3", "space_group": "Pm-3m", "share_of_atoms": 0.625, "formation_energy_eV_per_atom": -1.804, "structure_is_from": "OQMD"}, {"formula": "PaS2", "space_group": "P-62m", "share_of_atoms": 0.375, "formation_energy_eV_per_atom": -1.935, "structure_is_by_analogy": true}], "energy_above_that_mixture_meV_per_atom": -9}, "notes_on_the_results": {"notes": ["Through its 7 S, Pa shares edges with 6 Pa, and a corner with 1 Pa. That count leaves out Rb.", "The relaxed crystal is itself among the listed phases, one from OQMD.", "The magnetic order is undecided, since the lowest states are too close to rank with confidence.", "It has no gap, as the valence and conduction bands overlap, by at least 0.53 eV. r²SCAN puts the filled 5f levels of protactinium too high and the empty ones too low, which can close a gap, and then makes its magnetic order unreliable.", "With spin–orbit coupling it has no gap, as the valence and conduction bands, of both spins together, overlap by at least 0.28 eV. Without it there is none, as they overlap by at least 0.53 eV. The two overlaps come from different k-points, so a change in them needn't all be the coupling's. Spin–orbit coupling's change in the states at the Fermi level is so large that it may come from a sharp peak in the density of states, and is then unreliable."]}, "run_times": {"relaxation_and_ground_state": ["The learned potential PET-MAD, first guess at the structure, which DFT may not use (8 atoms): 13 s on 4 vCPUs (AMD EPYC).", "r²SCAN+rVV10 single point, 2 runs (8 atoms): 10 s (240 k-points, light settings) and 16 s (48 k-points, spin-polarised) on 4 vCPUs (Intel Xeon).", "r²SCAN+rVV10 single point, 16 runs (spin-polarised): from 8 s (8 atoms, 240 k-points, light settings) to 77 s (32 atoms, 120 k-points) on 16 vCPUs, summing to 5.7 min.", "r²SCAN+rVV10 relaxation, 2 runs (spin-polarised): 18 s (8 atoms, 192 k-points, 5 steps) and 37 s (32 atoms, 30 k-points, 4 steps) on 16 vCPUs (Intel Xeon).", "r²SCAN+rVV10 single point (16 atoms, 120 k-points, spin-polarised, light settings): 3.1 min on 16 vCPUs (Intel Xeon).", "r²SCAN+rVV10 single point with band energies, 5 runs (8 atoms, 480 k-points, spin-polarised): from 13 s (bands at 4 k-points) to 40 s (bands at 592 k-points) on 16 vCPUs (Intel Xeon), summing to 2.1 min.", "r²SCAN+rVV10 single point with density of states (8 atoms, 135 k-points, 1,080-point k-mesh for the density of states, spin-polarised): 12 s on 16 vCPUs (Intel Xeon).", "r²SCAN+rVV10+SOC single point with density of states (8 atoms, 135 k-points, 1,080-point k-mesh for the density of states): 34 s on 16 vCPUs (Intel Xeon).", "r²SCAN+rVV10+SOC single point with band energies (8 atoms, 135 k-points, bands at 16 k-points): 18 s on 16 vCPUs (Intel Xeon).", "Together these used 3.5 vCPU-hours."]}}